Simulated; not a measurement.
{"formula": "LaPdAl3", "space_group": "Pnma", "property": "plasma frequency and Fermi velocity", "method": {"name": "r²SCAN", "program": "The DFT code and BoltzTraP2 26.3.1", "known_error": "In our tests on 28 metals, its plasma frequencies missed the measured ones by 13% in the median and were mostly too high, most of all in the magnets Fe and FeSn, at 1.7 and 2.6 times the measured."}, "notes": ["BoltzTraP2 interpolated the bands from 1616 irreducible k-points. The sums over the Fermi surface are at 300 K, without spin–orbit coupling. The plasma frequency is Drude's, unscreened. All electrons are taken to have one mean free path λ, which isn't calculated. Correlations that make electrons heavier are left out."], "values": {"plasma_frequency_eV": 3.41, "rms_fermi_velocity_1e5_m_per_s": 4.92, "resistivity_times_mean_free_path_1e-16_ohm_m2": 21.8, "lowest_plasma_frequency_eV": 2.24, "highest_plasma_frequency_eV": 4.82, "resistivity_times_mean_free_path_along_best_axis_1e-16_ohm_m2": 10.8, "resistivity_times_mean_free_path_along_worst_axis_1e-16_ohm_m2": 51.8}, "structure": {"cell": {"a": 8.466, "b": 4.294, "c": 11.108}, "sites": [["La", "4c", 0.1825, 0.25, 0.0132], ["Pd", "4c", 0.0989, 0.25, 0.3557], ["Al", "4c", 0.0591, 0.25, 0.5871], ["Al", "4c", 0.3588, 0.25, 0.7226], ["Al", "4c", 0.3788, 0.25, 0.2853]], "relaxed_in": "r²SCAN", "starting_structure": "a guess, made by putting other elements into a known structure and scaling its cell"}, "ground_state": {"method": "r²SCAN", "program": "dft", "energy_above_hull_meV_per_atom": 47, "magnetic_order": "none"}, "notes_on_the_results": {"notes": ["The plasma frequency is 4.82 eV along b, 2.58 along a and 2.24 along c, with a root mean square of 3.41. On their own k-mesh, these sums have 0.37 states per eV and atom at the Fermi level.", "The resistivity times λ is 10.8 × 10⁻¹⁶ Ω m² along b, 38.1 along a and 51.8 along c, with a harmonic mean of 21.8.", "The remaining notes are on the crystal's structure and ground state.", "The crystal lies 47 meV per atom above another structure of this formula, one from Alexandria in space group I4mm."]}, "run_times": {"this_property": ["r²SCAN single point with band energies, 10 runs (20 atoms, 120 k-points): from 16 s (bands at 46 k-points) to 73 s (bands at 808 k-points) on 16 vCPUs (Intel Xeon), summing to 8.4 min.", "BoltzTraP2, band interpolation and Boltzmann transport, 5 runs (20 atoms, 12 bands): from 3 s (46 irreducible k-points) to 14 s (1,616 irreducible k-points) on 4 vCPUs (Intel Xeon), summing to 28 s.", "Together these used 2.3 vCPU-hours."]}}